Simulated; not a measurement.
{"material": "ZrO2 with La on 12.5% of the cation sites and compensating vacancies on 3.12% of the O sites, as a (001) film at -2% biaxial strain", "series": ["ZrO2 with 2n La on cation sites and n anion vacancies, in a cell of 32 formula units, as a (001) film at -2% strain: the number n changes", "Fluorite oxides with 4 La on cation sites and 2 anion vacancies, in a cell of 32 formula units, as a (001) film at -2% strain: the host changes", "ZrO2 with 4 X on cation sites and 2 anion vacancies, in a cell of 32 formula units, as a (001) film at -2% strain: the element X changes", "ZrO2 with 4 La on cation sites and 2 anion vacancies, in a cell of 32 formula units, as a (001) film: the strain changes"], "method": "Plane-wave PAW DFT in our DFT code, with static nuclei, in a neutral periodic cell of 32 formula units, Zr28La4O62. Structures were searched with the learned potential PET-MAD, which also proposed the steps, and relaxed on r²SCAN+rVV10's forces at the k-point (¼, ¼, ¼). Values in r²SCAN, PBEsol and LDA are each relaxed again in that functional, on its own lattice, and HSE06's are single points on the r²SCAN+rVV10 structures. Energies, gaps and charges are taken on four k-points that include Γ, after a search for lower electronic states, which also tries spin in the main method, and in the others if the gap is narrow. A gap is between the last filled and the first empty level there, a defect's included. The smooth cutoff is centred at 570 eV, or 510 eV in HSE06. The film is a bulk cell with no surfaces, whose plane is held at this strain from the same composition's stress-free polar phase (positive is tensile). It can stretch and shear out of that plane. The polar phase's long axis is a, its polar and spacer layers alternate along b, and its polar axis is c. Space groups are those of the pure oxides. Each phase was tested for a plateau by relaxing its atoms further, towards 0.001 eV/Å, and then its cell if they moved, and any fall of over 0.5 meV per formula unit was kept. The cations are in one fixed quasi-random arrangement. Coordinations are Hoppe's effective ones, with their weighted bond lengths. PET-MAD tried each compensating vacancy or guest anion on each site in turn, separately in each stress-free phase. With several such vacancies that reaches only a few of their arrangements, so a phase's lowest one may lie several to tens of meV per formula unit under the one that is given. The search for the tetragonal phase leans against forms in which Hf and Zr lose their eighth bond, and of two searches for a sevenfold phase, one that keeps it whole is preferred to one that half collapses. Each rival phase is clamped to the same plane, in the lowest of the orientations that fit it best. The polar phase has the film's named orientation, and is listed again in its own lowest one, which is the fair match for its rivals. Lattices are in the first one's axes. The orientations that are tried follow the pure phase's shape and symmetry, so with dopants or vacancies an untried one can lie lower. The other methods keep the main one's orientations, which needn't be their lowest, as the functionals differ in how far they favour a denser one. A phase that wasn't found may last in an orientation that fits less well. Two cells' levels are lined up by the mean electrostatic potential at their O atoms. There is no vibrational, surface or interface energy.", "known_errors": ["The checks against measurements give mean differences, for r²SCAN+rVV10 unless another method is named. Our marks were set beforehand. A value's is in brackets, and changes between compositions or stresses have to be within 50% of their size, with 80% going the right way.", "The polar phase's lattice constants, against measured ones of HfO2 with Ce, Y or Zr and of ZrO2: 0.6% off on 16 values (mark 1%). This met our marks.", "The HSE06 gap, against a film of Hf0.5Zr0.5O2: 6% too high on 1 value (mark 10%). This met our marks.", "The tetragonal phase's energy over the monoclinic's at 0 K, against the heats of that change in hot HfO2 and ZrO2: 28% too high on 2 values (mark 30%); the change is 98% off. This missed our marks.", "Whether the dopants with which one lab found a high remanent polarisation (Y, La, Sr, Ba, Nd, Sm and Er) favour polar over monoclinic HfO2, at 6.25%, more than those with a low one (Al, Ga, In, Mg, Co and Ni): 42 of 42 pairs go the right way. This met our marks. The order within either group wasn't tested.", "Which way HfO2's phases move with more Y, Sr, Ba, Mg or Ce, against experiment: 5 of 6 go the right way. This met our marks. The wrong one is Mg's.", "Other dopants weren't checked, nor the effects of vacancies or strain.", "VASP's r²SCAN+rVV10 differs by 6% on 23 energies (of 36 meV per formula unit on average).", "In undoped crystals, on 33 energies (of 47 meV per formula unit on average), the differences from the RPA are 6% for r²SCAN+rVV10, 33% for r²SCAN, 13% for PBEsol, 35% for LDA and 50% for HSE06.", "A doped cell's stress-free phases are searched twice, the second time harder. So a lower form may remain.", "Another quasi-random arrangement of the dopants changed 84 energies between phases by 24% on average, and 28 meV per formula unit at most."], "doubts": ["Some of these results are doubtful; see the notes after them."], "energy_over_the_monoclinic_phase_meV_per_formula_unit": {"antipolar orthorhombic (Pbca)": {"r²SCAN+rVV10": -48.1, "r²SCAN": -29.8, "PBEsol": -33.5, "HSE06": -17.8, "methods_agree_on_the_sign": "yes among these, but there is no value in LDA"}, "tetragonal (P4₂/nmc)": {"r²SCAN+rVV10": -71.7, "r²SCAN": -50.3, "PBEsol": -61.7, "LDA": -99.4, "HSE06": -42.5, "methods_agree_on_the_sign": "yes"}, "best-oriented polar": {"r²SCAN+rVV10": -43.5, "r²SCAN": -28.3, "PBEsol": -33.5, "LDA": -54.6, "HSE06": -20.7, "methods_agree_on_the_sign": "yes"}}, "lowest_of_these": {"r²SCAN+rVV10": "tetragonal", "r²SCAN": "tetragonal", "PBEsol": "tetragonal", "LDA": "tetragonal", "HSE06": "tetragonal"}, "phases": {"polar orthorhombic (Pca2₁)": {"search": "PET-MAD relaxed 17 starts, of which 17 kept this phase, and r²SCAN+rVV10 refined 1.", "not_found": "In r²SCAN+rVV10 it relaxed to a structure nearer to the tetragonal phase. It ended 0.30 Å rms from the pure tetragonal phase, with 3 atoms over 0.7 Å from its sites, and 22% of the way to the polar phase. That end lies at -51.6 meV per formula unit from the monoclinic phase."}, "monoclinic (P2₁/c)": {"search": "PET-MAD relaxed 20 starts, of which 18 kept this phase, and r²SCAN+rVV10 refined 2.", "r²SCAN+rVV10": {"a_b_c_A": [5.169, 5.037, 5.461], "angles_deg": [96.7, 90.1, 90.0], "volume_per_cation_site_A3": 35.31, "by_element": {"La": {"coordination": 6.5, "bond_A": 2.383, "bader_charge_e": 2.14}, "Zr": {"coordination": 6.3, "bond_A": 2.117, "bader_charge_e": 2.67}, "O": {"coordination": 3.2, "bond_A": 2.131, "bader_charge_e": -1.34}}, "mean_stress_in_the_plane_GPa": -8.9}, "r²SCAN": {"a_b_c_A": [5.19, 5.047, 5.488], "angles_deg": [96.9, 90.1, 90.0]}, "PBEsol": {"a_b_c_A": [5.152, 5.025, 5.46], "angles_deg": [97.2, 90.1, 90.0]}, "LDA": {"a_b_c_A": [5.099, 4.992, 5.406], "angles_deg": [96.9, 90.1, 90.0]}, "gap_eV": {"r²SCAN+rVV10": 4.09, "r²SCAN": 4.15, "PBEsol": 3.61, "LDA": 3.54, "HSE06": 5.19}, "lowest_sites_found": [{"what": "anion vacancy", "bonded_sites": ["La", "Zr", "Zr"], "nearest_dopant_A": 2.1, "nearest_vacancy_A": 5.5}, {"what": "anion vacancy", "bonded_sites": ["Zr", "Zr", "Zr"], "nearest_dopant_A": 3.5, "nearest_vacancy_A": 5.5}]}, "antipolar orthorhombic (Pbca)": {"search": "PET-MAD relaxed 19 starts, of which 19 kept this phase, and r²SCAN+rVV10 refined 1.", "r²SCAN+rVV10": {"a_b_c_A": [5.169, 5.037, 5.33], "angles_deg": [89.9, 90.3, 90.0], "volume_per_cation_site_A3": 34.69, "by_element": {"La": {"coordination": 7.0, "bond_A": 2.415, "bader_charge_e": 2.15}, "Zr": {"coordination": 6.5, "bond_A": 2.136, "bader_charge_e": 2.67}, "O": {"coordination": 3.2, "bond_A": 2.148, "bader_charge_e": -1.35}}, "mean_stress_in_the_plane_GPa": -3.5}, "r²SCAN": {"a_b_c_A": [5.19, 5.047, 5.339], "angles_deg": [89.9, 90.3, 90.0]}, "PBEsol": {"a_b_c_A": [5.152, 5.025, 5.307], "angles_deg": [89.8, 90.4, 90.0]}, "gap_eV": {"r²SCAN+rVV10": 3.98, "r²SCAN": 4.02, "PBEsol": 3.5, "HSE06": 5.09}, "lowest_sites_found": [{"what": "anion vacancy", "bonded_sites": ["Zr", "Zr", "Zr", "Zr"], "nearest_dopant_A": 4.5, "nearest_vacancy_A": 2.9}, {"what": "anion vacancy", "bonded_sites": ["Zr", "Zr", "Zr"], "nearest_dopant_A": 4.3, "nearest_vacancy_A": 2.9}]}, "tetragonal (P4₂/nmc)": {"search": "PET-MAD relaxed 19 starts, of which 19 kept this phase, and r²SCAN+rVV10 refined 4.", "r²SCAN+rVV10": {"a_b_c_A": [5.169, 5.037, 5.262], "angles_deg": [90.2, 89.5, 90.0], "volume_per_cation_site_A3": 34.25, "by_element": {"La": {"coordination": 7.5, "bond_A": 2.423, "bader_charge_e": 2.14}, "Zr": {"coordination": 6.7, "bond_A": 2.149, "bader_charge_e": 2.69}, "O": {"coordination": 3.4, "bond_A": 2.164, "bader_charge_e": -1.35}}, "mean_stress_in_the_plane_GPa": -4.9, "rms_shift_from_the_pure_phase_A": 0.27, "share_of_Hf_and_Zr_with_eight_bonds_of_those_that_vacancies_allow": 0.76}, "r²SCAN": {"a_b_c_A": [5.19, 5.047, 5.294], "angles_deg": [89.8, 89.1, 90.0]}, "PBEsol": {"a_b_c_A": [5.152, 5.025, 5.237], "angles_deg": [90.1, 89.6, 90.0]}, "LDA": {"a_b_c_A": [5.099, 4.992, 5.181], "angles_deg": [90.2, 89.6, 90.0]}, "gap_eV": {"r²SCAN+rVV10": 4.32, "r²SCAN": 4.35, "PBEsol": 3.82, "LDA": 3.82, "HSE06": 5.46}, "lowest_sites_found": [{"what": "anion vacancy", "bonded_sites": ["Zr", "Zr", "Zr", "Zr"], "nearest_dopant_A": 4.1, "nearest_vacancy_A": 6.0}, {"what": "anion vacancy", "bonded_sites": ["Zr", "Zr", "Zr", "Zr"], "nearest_dopant_A": 4.1, "nearest_vacancy_A": 6.0}]}, "best-oriented polar": {"search": "PET-MAD relaxed 19 starts, of which 19 kept this phase, and r²SCAN+rVV10 refined 1.", "r²SCAN+rVV10": {"a_b_c_A": [5.169, 5.037, 5.33], "volume_per_cation_site_A3": 34.7, "by_element": {"La": {"coordination": 7.3, "bond_A": 2.42, "bader_charge_e": 2.15}, "Zr": {"coordination": 6.5, "bond_A": 2.135, "bader_charge_e": 2.68}, "O": {"coordination": 3.3, "bond_A": 2.15, "bader_charge_e": -1.35}}, "mean_stress_in_the_plane_GPa": -5.1}, "r²SCAN": {"a_b_c_A": [5.19, 5.047, 5.348]}, "PBEsol": {"a_b_c_A": [5.152, 5.025, 5.314]}, "LDA": {"a_b_c_A": [5.099, 4.992, 5.266], "angles_deg": [90.0, 89.9, 90.0]}, "gap_eV": {"r²SCAN+rVV10": 4.1, "r²SCAN": 4.15, "PBEsol": 3.62, "LDA": 3.56, "HSE06": 5.22}}, "non-polar orthorhombic (Pbcn)": {"not_found": "It wasn't found without stress, so it wasn't tried as a film."}}, "r²SCAN+rVV10_structure_of_the_polar_start's_end": {"cell_A": [[10.338, 0.0, 0.0], [0.0, 10.075, 0.0], [-0.133, -0.059, 10.502]], "fractional_positions": {"La": "0.9861 0.9885 0.9997; 0.2504 0.5033 0.2685; 0.4901 0.4962 0.5065; 0.5086 0.7561 0.7617", "Zr": "0.0141 0.0111 0.5044; 0.9953 0.2480 0.2502; 0.9918 0.2612 0.7667; 0.0045 0.5127 0.0191; 0.0028 0.4948 0.5188; 0.9991 0.7562 0.2766; 0.0118 0.7411 0.7683; 0.2383 0.0028 0.2484; 0.2437 0.0071 0.7622; 0.2456 0.2518 0.0101; 0.2615 0.2285 0.5019; 0.2464 0.4974 0.7611; 0.2592 0.7455 0.0127; 0.2369 0.7505 0.5248; 0.4998 0.0104 0.0035; 0.5138 0.0058 0.5179; 0.5074 0.2521 0.2434; 0.4890 0.2566 0.7613; 0.5002 0.4978 0.0064; 0.5074 0.7444 0.2493; 0.7329 0.0108 0.2514; 0.7458 0.0205 0.7584; 0.7486 0.2657 0.0127; 0.7576 0.2439 0.4987; 0.7584 0.4971 0.2680; 0.7415 0.4968 0.7509; 0.7437 0.7481 0.0252; 0.7384 0.7388 0.5002", "O": "0.1380 0.1288 0.1237; 0.1096 0.1298 0.3698; 0.1428 0.1263 0.6197; 0.1123 0.1233 0.8579; 0.1057 0.3764 0.1514; 0.1380 0.3748 0.4307; 0.0979 0.3905 0.6718; 0.1238 0.3682 0.9114; 0.1345 0.6368 0.1212; 0.1040 0.6320 0.3931; 0.1192 0.6280 0.6312; 0.1262 0.6118 0.8773; 0.1006 0.8783 0.1617; 0.1518 0.8856 0.3978; 0.1106 0.8800 0.6441; 0.1487 0.8640 0.8894; 0.3892 0.1128 0.1477; 0.3559 0.0669 0.4049; 0.3929 0.1132 0.6519; 0.3569 0.1358 0.8959; 0.3767 0.3641 0.1116; 0.3842 0.3308 0.3708; 0.3471 0.3564 0.6317; 0.3812 0.3864 0.8706; 0.3997 0.6184 0.1368; 0.3713 0.6883 0.3893; 0.3558 0.6186 0.6476; 0.3730 0.6269 0.9024; 0.3502 0.8608 0.1585; 0.3747 0.8763 0.6044; 0.3854 0.8909 0.8954; 0.6353 0.1333 0.1171; 0.6051 0.1215 0.3682; 0.6358 0.1352 0.6158; 0.5975 0.1164 0.8637; 0.6185 0.3844 0.1458; 0.6472 0.3657 0.3867; 0.6117 0.3760 0.6582; 0.6261 0.3672 0.8975; 0.6394 0.6284 0.1336; 0.6259 0.6257 0.3669; 0.6362 0.6250 0.6234; 0.6457 0.6147 0.8898; 0.5982 0.8866 0.1402; 0.6178 0.8730 0.3885; 0.6577 0.8871 0.6314; 0.6632 0.8887 0.9086; 0.8707 0.1306 0.1485; 0.8583 0.1058 0.3912; 0.8904 0.1157 0.6371; 0.8503 0.1549 0.8848; 0.8645 0.3821 0.1176; 0.8926 0.3640 0.3695; 0.8583 0.3729 0.6185; 0.8834 0.4127 0.8695; 0.8955 0.6153 0.1750; 0.8570 0.6011 0.4184; 0.8728 0.6370 0.6679; 0.9072 0.6873 0.9404; 0.8448 0.8657 0.1658; 0.8989 0.8534 0.4344; 0.8954 0.9017 0.7963"}}, "notes_on_the_results": {"doubts": ["In LDA, the antipolar phase distorted past our own limits for counting it as that phase. It ended 0.38 Å rms from the pure antipolar phase, with 5 atoms over 0.7 Å from its sites, and 27% of the way to another variant of it.", "The cell that is listed as the best-oriented polar phase is strongly distorted, and lies 32% of the way to the tetragonal phase."]}, "run_times": ["one phase's search with PET-MAD, and its r²SCAN+rVV10 relaxations in our DFT code, 5 runs (94 atoms): 1,228 to 3,048 s each on 4 vCPUs (AMD EPYC).", "one phase's search with PET-MAD, and its r²SCAN+rVV10 relaxations in our DFT code, 5 runs (94 atoms): 2,036 to 3,529 s each on 8 vCPUs (AMD EPYC).", "tighter r²SCAN+rVV10 relaxations of the phases in our DFT code, 5 runs (94 atoms): 60 to 128 s each on 8 vCPUs (AMD EPYC, AMD EPYC 9755, Intel Xeon Platinum 8488C).", "one phase's r²SCAN+rVV10 relaxations in our DFT code as a clamped film, with starts and steps from PET-MAD, 5 runs (94 atoms): 165 to 597 s each on 8 vCPUs (AMD EPYC, AMD EPYC 9755, Intel Xeon).", "r²SCAN+rVV10 single points in our DFT code, with a search for lower electronic states and Bader charges (94 atoms): 865 s on 8 vCPUs (AMD EPYC 9755).", "the phases, bands and saddle relaxed again in r²SCAN, in our DFT code, with steps from PET-MAD (94 atoms): 258 s on 8 vCPUs (AMD EPYC 9755).", "tighter r²SCAN relaxations of the phases in our DFT code (94 atoms): 217 s on 8 vCPUs (AMD EPYC 9755).", "r²SCAN single points in our DFT code, with a search for lower electronic states (94 atoms): 344 s on 8 vCPUs (Intel Xeon 6975P-C).", "the phases, bands and saddle relaxed again in PBEsol, in our DFT code, with steps from PET-MAD (94 atoms): 214 s on 8 vCPUs (AMD EPYC 9755).", "tighter PBEsol relaxations of the phases in our DFT code (94 atoms): 244 s on 8 vCPUs (AMD EPYC 9755).", "PBEsol single points in our DFT code, with a search for lower electronic states (94 atoms): 127 s on 8 vCPUs (AMD EPYC 9755).", "the phases, bands and saddle relaxed again in LDA, in our DFT code, with steps from PET-MAD (94 atoms): 252 s on 8 vCPUs (AMD EPYC 9755).", "tighter LDA relaxations of the phases in our DFT code (94 atoms): 140 s on 8 vCPUs (AMD EPYC 9755).", "LDA single points in our DFT code, with a search for lower electronic states (94 atoms): 61 s on 8 vCPUs (AMD EPYC 9755).", "HSE06 single points in our DFT code, with a search for lower electronic states (94 atoms): 33 s on one H100."]}